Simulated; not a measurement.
{"series": "X–F + H₂O → X–OH + HF (X is the site's own atom), at the dangling bond that H113 leaves in a stack of SiO₂ on Si(001) (model 3), and in stacks of the same bonding, by the channel's share of Ge", "what_changes": "the channel's share of Ge", "about": "These values are gathered from the members' own records, and the series may have further members that aren't given here. A pair of members is compared in the methods that have both. The methods disagree on it if two put it in opposite orders, each by more than any stated margin, and it's otherwise too close to tell if one is within that margin. Signs are counted likewise. A percentage is null where the mean size is within the margin. Agreement between methods doesn't show that they're right.", "quantities": [{"quantity": "the barrier from the start, in eV", "methods_and_checks": [{"for": ["25%: a dangling bond on Si, backed by three O, with Si₀.₇₅Ge₀.₂₅"], "about": "Plane-wave PAW DFT, with waves that fade out about a cutoff of 510 eV and end at 561, the one k-point (¼, ¼, ¼) and 0.01 eV of Gaussian smearing. A learned potential proposed each route, and r²SCAN and HSE06 each relaxed its ends and its elastic band, unless a member's note says otherwise. The other hybrids are single points on HSE06's path, and the other functionals on r²SCAN's. Each member has its own lowest route, so the partner atoms can differ, as well as what the series changes. A route has a start and an end. Each is this route's own local minimum, with the reactants or the products side by side, and their lowest form can lie well under it. A site alone was relaxed once from the clean stack's structure, with no search for lower forms. Against 10 measured activation energies of H₂'s reaction with dangling bonds and of the H's loss, with zero-point terms, HSE06 was 0.35 eV off on average (16% of their size). That missed our marks, but beat predicting no change between like cases. The others' mean misses were: HISS 0.36 eV (17%), r²SCAN 0.39 eV (18%). At the Si and Ge of a channel, its barriers counted from H₂ in the gas were on average 0.33 eV too low (21%), and its energies to free an H atom 0.48 eV too high (18%). Some of the measured barriers count from H₂ dissolved in the oxide, which could move that first error by 0.1 eV (6%) either way. Those are all in Si, SiGe, SiC or SiO₂, and no other material's, passivant's or step's energy was checked. On SiO₂ on strained Si₀.₇₅Ge₀.₂₅(001): The disorder of so small a cell leaves a built-in field of about 0.5 V/nm in the film, in HSE06, which shifts its levels with depth. The alloy's order has two planes of pure Si and two of half Ge in turn, which a trend with depth will follow. The three planes beside interface 2 have no Ge."}, {"for": ["50%: a dangling bond on Si, backed by three O, with Si₀.₅Ge₀.₅"], "about": "Plane-wave PAW DFT, with waves that fade out about a cutoff of 510 eV and end at 561, the one k-point (¼, ¼, ¼) and 0.01 eV of Gaussian smearing. A learned potential proposed each route, and r²SCAN and HSE06 each relaxed its ends and its elastic band, unless a member's note says otherwise. The other hybrids are single points on HSE06's path, and the other functionals on r²SCAN's. Each member has its own lowest route, so the partner atoms can differ, as well as what the series changes. A route has a start and an end. Each is this route's own local minimum, with the reactants or the products side by side, and their lowest form can lie well under it. A site alone was relaxed once from the clean stack's structure, with no search for lower forms. Against 10 measured activation energies of H₂'s reaction with dangling bonds and of the H's loss, with zero-point terms, HSE06 was 0.35 eV off on average (16% of their size). That missed our marks, but beat predicting no change between like cases. The others' mean misses were: HISS 0.36 eV (17%), r²SCAN 0.39 eV (18%). At the Si and Ge of a channel, its barriers counted from H₂ in the gas were on average 0.33 eV too low (21%), and its energies to free an H atom 0.48 eV too high (18%). Some of the measured barriers count from H₂ dissolved in the oxide, which could move that first error by 0.1 eV (6%) either way. Those are all in Si, SiGe, SiC or SiO₂, and no other material's, passivant's or step's energy was checked. On SiO₂ on strained Si₀.₅Ge₀.₅(001): The disorder of so small a cell leaves a built-in field of about 0.5 V/nm in the film, in HSE06, which shifts its levels with depth."}], "members": [{"member": "25%: a dangling bond on Si, backed by three O, with Si₀.₇₅Ge₀.₂₅", "note": "In r²SCAN another route's end, with the products placed otherwise, lies 0.22 eV under this one's, so the barrier from there is that much higher.", "HSE06": 1.3, "HISS": 1.4, "r²SCAN": 1.28, "r²SCAN+rVV10": 1.26, "RPBE": 1.24}, {"member": "50%: a dangling bond on Si, backed by three O, with Si₀.₅Ge₀.₅", "note": "In r²SCAN another route's end, with the products placed otherwise, lies 0.22 eV under this one's, so the barrier from there is that much higher.", "HSE06": 1.29, "HISS": 1.4, "r²SCAN": 1.27, "r²SCAN+rVV10": 1.25, "RPBE": 1.23}], "agreement": {"margin": 0.05, "all methods": {"on_each_member's_sign": {"agree": 2, "disagree": 0}, "on_each_pair's_order": {"agree": 0, "disagree": 0, "too_close_to_tell": 1}}, "HISS against HSE06": {"on_each_member's_sign": {"agree": 2, "disagree": 0}, "on_each_pair's_order": {"agree": 0, "disagree": 0, "too_close_to_tell": 1}, "mean_difference": 0.105, "mean_absolute_difference_as_percent_of_the_mean_size": 8.1, "mean_absolute_difference_in_changes_between_members_as_percent_of_their_mean_size": null}, "r²SCAN against HSE06": {"on_each_member's_sign": {"agree": 2, "disagree": 0}, "on_each_pair's_order": {"agree": 0, "disagree": 0, "too_close_to_tell": 1}, "mean_difference": -0.02, "mean_absolute_difference_as_percent_of_the_mean_size": 1.5, "mean_absolute_difference_in_changes_between_members_as_percent_of_their_mean_size": null}, "r²SCAN+rVV10 against HSE06": {"on_each_member's_sign": {"agree": 2, "disagree": 0}, "on_each_pair's_order": {"agree": 0, "disagree": 0, "too_close_to_tell": 1}, "mean_difference": -0.04, "mean_absolute_difference_as_percent_of_the_mean_size": 3.1, "mean_absolute_difference_in_changes_between_members_as_percent_of_their_mean_size": null}, "RPBE against HSE06": {"on_each_member's_sign": {"agree": 2, "disagree": 0}, "on_each_pair's_order": {"agree": 0, "disagree": 0, "too_close_to_tell": 1}, "mean_difference": -0.06, "mean_absolute_difference_as_percent_of_the_mean_size": 4.6, "mean_absolute_difference_in_changes_between_members_as_percent_of_their_mean_size": null}}}, {"quantity": "the reverse barrier, in eV", "methods_and_checks": [{"for": ["25%: a dangling bond on Si, backed by three O, with Si₀.₇₅Ge₀.₂₅"], "about": "Plane-wave PAW DFT, with waves that fade out about a cutoff of 510 eV and end at 561, the one k-point (¼, ¼, ¼) and 0.01 eV of Gaussian smearing. A learned potential proposed each route, and r²SCAN and HSE06 each relaxed its ends and its elastic band, unless a member's note says otherwise. The other hybrids are single points on HSE06's path, and the other functionals on r²SCAN's. Each member has its own lowest route, so the partner atoms can differ, as well as what the series changes. A route has a start and an end. Each is this route's own local minimum, with the reactants or the products side by side, and their lowest form can lie well under it. A site alone was relaxed once from the clean stack's structure, with no search for lower forms. Against 10 measured activation energies of H₂'s reaction with dangling bonds and of the H's loss, with zero-point terms, HSE06 was 0.35 eV off on average (16% of their size). That missed our marks, but beat predicting no change between like cases. The others' mean misses were: HISS 0.36 eV (17%), r²SCAN 0.39 eV (18%). At the Si and Ge of a channel, its barriers counted from H₂ in the gas were on average 0.33 eV too low (21%), and its energies to free an H atom 0.48 eV too high (18%). Some of the measured barriers count from H₂ dissolved in the oxide, which could move that first error by 0.1 eV (6%) either way. Those are all in Si, SiGe, SiC or SiO₂, and no other material's, passivant's or step's energy was checked. On SiO₂ on strained Si₀.₇₅Ge₀.₂₅(001): The disorder of so small a cell leaves a built-in field of about 0.5 V/nm in the film, in HSE06, which shifts its levels with depth. The alloy's order has two planes of pure Si and two of half Ge in turn, which a trend with depth will follow. The three planes beside interface 2 have no Ge."}, {"for": ["50%: a dangling bond on Si, backed by three O, with Si₀.₅Ge₀.₅"], "about": "Plane-wave PAW DFT, with waves that fade out about a cutoff of 510 eV and end at 561, the one k-point (¼, ¼, ¼) and 0.01 eV of Gaussian smearing. A learned potential proposed each route, and r²SCAN and HSE06 each relaxed its ends and its elastic band, unless a member's note says otherwise. The other hybrids are single points on HSE06's path, and the other functionals on r²SCAN's. Each member has its own lowest route, so the partner atoms can differ, as well as what the series changes. A route has a start and an end. Each is this route's own local minimum, with the reactants or the products side by side, and their lowest form can lie well under it. A site alone was relaxed once from the clean stack's structure, with no search for lower forms. Against 10 measured activation energies of H₂'s reaction with dangling bonds and of the H's loss, with zero-point terms, HSE06 was 0.35 eV off on average (16% of their size). That missed our marks, but beat predicting no change between like cases. The others' mean misses were: HISS 0.36 eV (17%), r²SCAN 0.39 eV (18%). At the Si and Ge of a channel, its barriers counted from H₂ in the gas were on average 0.33 eV too low (21%), and its energies to free an H atom 0.48 eV too high (18%). Some of the measured barriers count from H₂ dissolved in the oxide, which could move that first error by 0.1 eV (6%) either way. Those are all in Si, SiGe, SiC or SiO₂, and no other material's, passivant's or step's energy was checked. On SiO₂ on strained Si₀.₅Ge₀.₅(001): The disorder of so small a cell leaves a built-in field of about 0.5 V/nm in the film, in HSE06, which shifts its levels with depth."}], "members": [{"member": "25%: a dangling bond on Si, backed by three O, with Si₀.₇₅Ge₀.₂₅", "note": "In r²SCAN another route's end, with the products placed otherwise, lies 0.22 eV under this one's, so the barrier from there is that much higher.", "HSE06": 0.63, "HISS": 0.71, "r²SCAN": 0.65, "r²SCAN+rVV10": 0.66, "RPBE": 0.5}, {"member": "50%: a dangling bond on Si, backed by three O, with Si₀.₅Ge₀.₅", "note": "In r²SCAN another route's end, with the products placed otherwise, lies 0.22 eV under this one's, so the barrier from there is that much higher.", "HSE06": 0.61, "HISS": 0.7, "r²SCAN": 0.63, "r²SCAN+rVV10": 0.64, "RPBE": 0.48}], "agreement": {"margin": 0.05, "all methods": {"on_each_member's_sign": {"agree": 2, "disagree": 0}, "on_each_pair's_order": {"agree": 0, "disagree": 0, "too_close_to_tell": 1}}, "HISS against HSE06": {"on_each_member's_sign": {"agree": 2, "disagree": 0}, "on_each_pair's_order": {"agree": 0, "disagree": 0, "too_close_to_tell": 1}, "mean_difference": 0.085, "mean_absolute_difference_as_percent_of_the_mean_size": 13.7, "mean_absolute_difference_in_changes_between_members_as_percent_of_their_mean_size": null}, "r²SCAN against HSE06": {"on_each_member's_sign": {"agree": 2, "disagree": 0}, "on_each_pair's_order": {"agree": 0, "disagree": 0, "too_close_to_tell": 1}, "mean_difference": 0.02, "mean_absolute_difference_as_percent_of_the_mean_size": 3.2, "mean_absolute_difference_in_changes_between_members_as_percent_of_their_mean_size": null}, "r²SCAN+rVV10 against HSE06": {"on_each_member's_sign": {"agree": 2, "disagree": 0}, "on_each_pair's_order": {"agree": 0, "disagree": 0, "too_close_to_tell": 1}, "mean_difference": 0.03, "mean_absolute_difference_as_percent_of_the_mean_size": 4.8, "mean_absolute_difference_in_changes_between_members_as_percent_of_their_mean_size": null}, "RPBE against HSE06": {"on_each_member's_sign": {"agree": 2, "disagree": 0}, "on_each_pair's_order": {"agree": 0, "disagree": 0, "too_close_to_tell": 1}, "mean_difference": -0.13, "mean_absolute_difference_as_percent_of_the_mean_size": 21.0, "mean_absolute_difference_in_changes_between_members_as_percent_of_their_mean_size": null}}}, {"quantity": "the reaction energy, in eV", "methods_and_checks": [{"for": ["25%: a dangling bond on Si, backed by three O, with Si₀.₇₅Ge₀.₂₅"], "about": "Plane-wave PAW DFT, with waves that fade out about a cutoff of 510 eV and end at 561, the one k-point (¼, ¼, ¼) and 0.01 eV of Gaussian smearing. A learned potential proposed each route, and r²SCAN and HSE06 each relaxed its ends and its elastic band, unless a member's note says otherwise. The other hybrids are single points on HSE06's path, and the other functionals on r²SCAN's. Each member has its own lowest route, so the partner atoms can differ, as well as what the series changes. A route has a start and an end. Each is this route's own local minimum, with the reactants or the products side by side, and their lowest form can lie well under it. A site alone was relaxed once from the clean stack's structure, with no search for lower forms. Against 10 measured activation energies of H₂'s reaction with dangling bonds and of the H's loss, with zero-point terms, HSE06 was 0.35 eV off on average (16% of their size). That missed our marks, but beat predicting no change between like cases. The others' mean misses were: HISS 0.36 eV (17%), r²SCAN 0.39 eV (18%). At the Si and Ge of a channel, its barriers counted from H₂ in the gas were on average 0.33 eV too low (21%), and its energies to free an H atom 0.48 eV too high (18%). Some of the measured barriers count from H₂ dissolved in the oxide, which could move that first error by 0.1 eV (6%) either way. Those are all in Si, SiGe, SiC or SiO₂, and no other material's, passivant's or step's energy was checked. On SiO₂ on strained Si₀.₇₅Ge₀.₂₅(001): The disorder of so small a cell leaves a built-in field of about 0.5 V/nm in the film, in HSE06, which shifts its levels with depth. The alloy's order has two planes of pure Si and two of half Ge in turn, which a trend with depth will follow. The three planes beside interface 2 have no Ge."}, {"for": ["50%: a dangling bond on Si, backed by three O, with Si₀.₅Ge₀.₅"], "about": "Plane-wave PAW DFT, with waves that fade out about a cutoff of 510 eV and end at 561, the one k-point (¼, ¼, ¼) and 0.01 eV of Gaussian smearing. A learned potential proposed each route, and r²SCAN and HSE06 each relaxed its ends and its elastic band, unless a member's note says otherwise. The other hybrids are single points on HSE06's path, and the other functionals on r²SCAN's. Each member has its own lowest route, so the partner atoms can differ, as well as what the series changes. A route has a start and an end. Each is this route's own local minimum, with the reactants or the products side by side, and their lowest form can lie well under it. A site alone was relaxed once from the clean stack's structure, with no search for lower forms. Against 10 measured activation energies of H₂'s reaction with dangling bonds and of the H's loss, with zero-point terms, HSE06 was 0.35 eV off on average (16% of their size). That missed our marks, but beat predicting no change between like cases. The others' mean misses were: HISS 0.36 eV (17%), r²SCAN 0.39 eV (18%). At the Si and Ge of a channel, its barriers counted from H₂ in the gas were on average 0.33 eV too low (21%), and its energies to free an H atom 0.48 eV too high (18%). Some of the measured barriers count from H₂ dissolved in the oxide, which could move that first error by 0.1 eV (6%) either way. Those are all in Si, SiGe, SiC or SiO₂, and no other material's, passivant's or step's energy was checked. On SiO₂ on strained Si₀.₅Ge₀.₅(001): The disorder of so small a cell leaves a built-in field of about 0.5 V/nm in the film, in HSE06, which shifts its levels with depth."}], "members": [{"member": "25%: a dangling bond on Si, backed by three O, with Si₀.₇₅Ge₀.₂₅", "note": "In r²SCAN another route's end, with the products placed otherwise, lies 0.22 eV under this one's, so the barrier from there is that much higher.", "HSE06": 0.67, "HISS": 0.69, "r²SCAN": 0.63, "r²SCAN+rVV10": 0.6, "RPBE": 0.75}, {"member": "50%: a dangling bond on Si, backed by three O, with Si₀.₅Ge₀.₅", "note": "In r²SCAN another route's end, with the products placed otherwise, lies 0.22 eV under this one's, so the barrier from there is that much higher.", "HSE06": 0.68, "HISS": 0.69, "r²SCAN": 0.64, "r²SCAN+rVV10": 0.61, "RPBE": 0.75}], "agreement": {"margin": 0.05, "all methods": {"on_each_member's_sign": {"agree": 2, "disagree": 0}, "on_each_pair's_order": {"agree": 0, "disagree": 0, "too_close_to_tell": 1}}, "HISS against HSE06": {"on_each_member's_sign": {"agree": 2, "disagree": 0}, "on_each_pair's_order": {"agree": 0, "disagree": 0, "too_close_to_tell": 1}, "mean_difference": 0.015, "mean_absolute_difference_as_percent_of_the_mean_size": 2.2, "mean_absolute_difference_in_changes_between_members_as_percent_of_their_mean_size": null}, "r²SCAN against HSE06": {"on_each_member's_sign": {"agree": 2, "disagree": 0}, "on_each_pair's_order": {"agree": 0, "disagree": 0, "too_close_to_tell": 1}, "mean_difference": -0.04, "mean_absolute_difference_as_percent_of_the_mean_size": 5.9, "mean_absolute_difference_in_changes_between_members_as_percent_of_their_mean_size": null}, "r²SCAN+rVV10 against HSE06": {"on_each_member's_sign": {"agree": 2, "disagree": 0}, "on_each_pair's_order": {"agree": 0, "disagree": 0, "too_close_to_tell": 1}, "mean_difference": -0.07, "mean_absolute_difference_as_percent_of_the_mean_size": 10.4, "mean_absolute_difference_in_changes_between_members_as_percent_of_their_mean_size": null}, "RPBE against HSE06": {"on_each_member's_sign": {"agree": 2, "disagree": 0}, "on_each_pair's_order": {"agree": 0, "disagree": 0, "too_close_to_tell": 1}, "mean_difference": 0.075, "mean_absolute_difference_as_percent_of_the_mean_size": 11.1, "mean_absolute_difference_in_changes_between_members_as_percent_of_their_mean_size": null}}}, {"quantity": "the top's height over the separated reactants, with the site neutral, any molecule in the gas and any carrier at the band edge of the material that each member names, in eV", "methods_and_checks": [{"for": ["25%: a dangling bond on Si, backed by three O, with Si₀.₇₅Ge₀.₂₅"], "about": "Plane-wave PAW DFT, with waves that fade out about a cutoff of 510 eV and end at 561, the one k-point (¼, ¼, ¼) and 0.01 eV of Gaussian smearing. A learned potential proposed each route, and r²SCAN and HSE06 each relaxed its ends and its elastic band, unless a member's note says otherwise. The other hybrids are single points on HSE06's path, and the other functionals on r²SCAN's. Each member has its own lowest route, so the partner atoms can differ, as well as what the series changes. A route has a start and an end. Each is this route's own local minimum, with the reactants or the products side by side, and their lowest form can lie well under it. A site alone was relaxed once from the clean stack's structure, with no search for lower forms. Against 10 measured activation energies of H₂'s reaction with dangling bonds and of the H's loss, with zero-point terms, HSE06 was 0.35 eV off on average (16% of their size). That missed our marks, but beat predicting no change between like cases. The others' mean misses were: HISS 0.36 eV (17%), r²SCAN 0.39 eV (18%). At the Si and Ge of a channel, its barriers counted from H₂ in the gas were on average 0.33 eV too low (21%), and its energies to free an H atom 0.48 eV too high (18%). Some of the measured barriers count from H₂ dissolved in the oxide, which could move that first error by 0.1 eV (6%) either way. Those are all in Si, SiGe, SiC or SiO₂, and no other material's, passivant's or step's energy was checked. On SiO₂ on strained Si₀.₇₅Ge₀.₂₅(001): The disorder of so small a cell leaves a built-in field of about 0.5 V/nm in the film, in HSE06, which shifts its levels with depth. The alloy's order has two planes of pure Si and two of half Ge in turn, which a trend with depth will follow. The three planes beside interface 2 have no Ge."}, {"for": ["50%: a dangling bond on Si, backed by three O, with Si₀.₅Ge₀.₅"], "about": "Plane-wave PAW DFT, with waves that fade out about a cutoff of 510 eV and end at 561, the one k-point (¼, ¼, ¼) and 0.01 eV of Gaussian smearing. A learned potential proposed each route, and r²SCAN and HSE06 each relaxed its ends and its elastic band, unless a member's note says otherwise. The other hybrids are single points on HSE06's path, and the other functionals on r²SCAN's. Each member has its own lowest route, so the partner atoms can differ, as well as what the series changes. A route has a start and an end. Each is this route's own local minimum, with the reactants or the products side by side, and their lowest form can lie well under it. A site alone was relaxed once from the clean stack's structure, with no search for lower forms. Against 10 measured activation energies of H₂'s reaction with dangling bonds and of the H's loss, with zero-point terms, HSE06 was 0.35 eV off on average (16% of their size). That missed our marks, but beat predicting no change between like cases. The others' mean misses were: HISS 0.36 eV (17%), r²SCAN 0.39 eV (18%). At the Si and Ge of a channel, its barriers counted from H₂ in the gas were on average 0.33 eV too low (21%), and its energies to free an H atom 0.48 eV too high (18%). Some of the measured barriers count from H₂ dissolved in the oxide, which could move that first error by 0.1 eV (6%) either way. Those are all in Si, SiGe, SiC or SiO₂, and no other material's, passivant's or step's energy was checked. On SiO₂ on strained Si₀.₅Ge₀.₅(001): The disorder of so small a cell leaves a built-in field of about 0.5 V/nm in the film, in HSE06, which shifts its levels with depth."}], "members": [{"member": "25%: a dangling bond on Si, backed by three O, with Si₀.₇₅Ge₀.₂₅", "note": "In r²SCAN another route's end, with the products placed otherwise, lies 0.22 eV under this one's, so the barrier from there is that much higher.", "HSE06": 1.26, "HISS": 1.29, "r²SCAN": 1.03, "r²SCAN+rVV10": 0.82, "RPBE": 1.59}, {"member": "50%: a dangling bond on Si, backed by three O, with Si₀.₅Ge₀.₅", "note": "In r²SCAN another route's end, with the products placed otherwise, lies 0.22 eV under this one's, so the barrier from there is that much higher.", "HSE06": 1.25, "HISS": 1.28, "r²SCAN": 1.02, "r²SCAN+rVV10": 0.81, "RPBE": 1.58}], "agreement": {"margin": 0.05, "all methods": {"on_each_member's_sign": {"agree": 2, "disagree": 0}, "on_each_pair's_order": {"agree": 0, "disagree": 0, "too_close_to_tell": 1}}, "HISS against HSE06": {"on_each_member's_sign": {"agree": 2, "disagree": 0}, "on_each_pair's_order": {"agree": 0, "disagree": 0, "too_close_to_tell": 1}, "mean_difference": 0.03, "mean_absolute_difference_as_percent_of_the_mean_size": 2.4, "mean_absolute_difference_in_changes_between_members_as_percent_of_their_mean_size": null}, "r²SCAN against HSE06": {"on_each_member's_sign": {"agree": 2, "disagree": 0}, "on_each_pair's_order": {"agree": 0, "disagree": 0, "too_close_to_tell": 1}, "mean_difference": -0.23, "mean_absolute_difference_as_percent_of_the_mean_size": 18.3, "mean_absolute_difference_in_changes_between_members_as_percent_of_their_mean_size": null}, "r²SCAN+rVV10 against HSE06": {"on_each_member's_sign": {"agree": 2, "disagree": 0}, "on_each_pair's_order": {"agree": 0, "disagree": 0, "too_close_to_tell": 1}, "mean_difference": -0.44, "mean_absolute_difference_as_percent_of_the_mean_size": 35.1, "mean_absolute_difference_in_changes_between_members_as_percent_of_their_mean_size": null}, "RPBE against HSE06": {"on_each_member's_sign": {"agree": 2, "disagree": 0}, "on_each_pair's_order": {"agree": 0, "disagree": 0, "too_close_to_tell": 1}, "mean_difference": 0.33, "mean_absolute_difference_as_percent_of_the_mean_size": 26.3, "mean_absolute_difference_in_changes_between_members_as_percent_of_their_mean_size": null}}}]}